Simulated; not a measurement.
{"material": "amorphous SiO₂/largely crystalline HfO₂ with an oxide layer of 50% Ga and 50% Po", "family": "dipole layers between amorphous silica and largely crystalline hafnia", "design": {"dopant": "Ga", "codopant": "Po", "share": 50}, "added_cations_1e14_per_cm2": {"Ga": 3.63, "Po": 3.63}, "method": "Learned potentials made this structure. NEP89 quenched the two films, and PET-MAD relaxed them, and then, with every mass set to 25 u, melted the middle of the stack at 5000 K, held it at 3200 K for 4.5 ps, cooled it to 1400 K in 9 ps and then to 100 K, and relaxed it. r²SCAN at 500 eV (PAW, Γ point, dipole correction) then relaxed it for up to 12 steps, towards 0.12 eV/Å. Atoms tagged 0 stayed where the potentials put them, and those tagged 2 moved as one body. The undoped stacks' and crystalline oxides' values were calculated beforehand in the DFT code, with the same PAW files. A threshold shift is the vacuum step of a blank, which is the same stack with a layer of HfO₂, less this stack's.", "check_against_measurements": "This method missed its check: for six elements, differences between mean shifts were 0.32 V off, where 0.25 was allowed and predicting no change gives 0.44. That supports a large change's direction, and not its size. The other quantities are unchecked. No measured shift was compared for Ga. No measured shift was compared for Po.", "limits": "There is no silicon channel, gate metal or fixed charge, and the layer was put at the interface by hand. The potentials have no explicit long-range electrostatics. PET-MAD's energies favour large dipoles more than r²SCAN's do, so it probably exaggerates differences between layers. The slab's free faces can set its gap. The melt's height is fixed by an assumed volume for each oxide, which the added thickness mostly repeats.", "note": "This is one small glass. Its step scatters from glass to glass by 0.6 to 1.2 V, depending on the layer, so only the mean of many is a prediction. A state's shares are as the DFT code divides it among the atoms, and another division would give other shares.", "zero_of_the_shifts": "The blank only adds HfO₂ to HfO₂, which should shift nothing, yet its vacuum step lies 0.26 ± 0.05 V from that of the stack with no layer, for an unknown cause. So the zero of these shifts is unsure by about that much, and those from the blank were mostly more negative than the measured ones.", "threshold_shift_of_all_cells_V": {"mean": -0.516, "standard_error": 0.066, "cells": 127, "mean_from_the_stack_with_no_layer": -0.252}, "r2SCAN": {"vacuum_step_hafnia_less_silica_eV": -1.228, "slab_gap_eV": 3.425, "highest_filled_state_shares": {"O": 0.96, "Si": 0.0, "Hf": 0.04, "Ga": 0.0, "Po": 0.0}, "lowest_empty_state_shares": {"O": 0.48, "Si": 0.03, "Hf": 0.02, "Ga": 0.01, "Po": 0.45}, "threshold_shift_V": -0.067, "largest_force_left_eV_per_angstrom": 1.183, "dopants": {"Ga": {"effective_coordination_number": 4.7, "oxygen_bond_angstrom": 1.919, "share_of_its_oxygens_on_Si": 0.33, "share_of_its_oxygens_on_Hf": 0.61}, "Po": {"effective_coordination_number": 3.21, "oxygen_bond_angstrom": 2.024, "share_of_its_oxygens_on_Si": 0.31, "share_of_its_oxygens_on_Hf": 0.54}}, "Si_O_Si_bridges": 42, "oxygens_on_one_Si": 13, "O_O_bonds": 0}, "structure_from_the_learned_potentials": {"cell_angstrom": [10.5, 10.5, 29.0], "elements": "O O Si O O O O Si O O O Si O O O Si O Si Si O O O O O O O Si O Si Si O O O Si O O Si O Si O Si O O O O Si O O Si O Si O O O O Si O O Si O O Si Si O O Si Si O Si Si O O O O Hf O O O O O O O O O Hf Hf O Hf Hf O O Hf O Hf O O O Hf O Hf Hf O O O O O O Hf Hf O O O Hf Hf O O Hf O Hf O O Hf O O O Hf O O O O Hf Hf O Hf O O O Hf O O O O Hf Hf Ga O O O Po O O Po O O O O Ga Po O Ga O Po O Ga O O", "tags": "1000100110000110010010110010011010101111100110011111001110000100111100112212111222122212111221121121212122212211121212112222122111122211211121211111111111111111111111", "positions_angstrom": [[6.794, 10.044, 9.105], [10.329, 9.98, 5.418], [3.38, 1.358, 6.121], [6.757, 5.049, 8.315], [1.113, 9.231, 9.538], [6.169, 8.656, 5.618], [4.841, 9.188, 7.8], [4.35, 7.414, 10.841], [5.488, 2.074, 12.1], [3.032, 5.545, 5.193], [8.821, 7.913, 5.494], [7.364, 7.682, 6.161], [7.902, 3.769, 6.346], [7.277, 7.709, 10.371], [2.731, 2.345, 10.268], [0.332, 0.782, 6.236], [10.494, 8.426, 7.526], [3.919, 2.196, 9.171], [10.331, 9.633, 8.615], [9.469, 2.91, 8.342], [9.933, 6.556, 10.913], [4.723, 3.605, 8.942], [4.705, 6.164, 9.828], [4.789, 0.913, 9.702], [10.488, 4.592, 6.638], [1.016, 7.548, 5.227], [0.164, 5.109, 10.596], [3.54, 8.05, 5.855], [9.413, 3.357, 6.781], [4.092, 5.429, 14.237], [0.187, 6.542, 13.394], [0.295, 0.471, 7.84], [9.554, 3.973, 10.992], [10.304, 8.426, 5.896], [5.209, 7.252, 12.209], [1.853, 0.997, 5.801], [1.727, 9.0, 10.982], [7.308, 1.248, 14.842], [1.714, 1.479, 11.238], [7.115, 3.61, 13.487], [7.634, 2.92, 14.908], [9.912, 2.078, 5.914], [6.963, 6.157, 5.858], [6.246, 4.311, 10.99], [0.804, 4.923, 9.135], [3.625, 4.202, 5.959], [1.872, 6.428, 7.358], [2.748, 7.721, 11.044], [7.639, 8.654, 9.149], [4.77, 8.918, 10.326], [5.633, 4.829, 9.538], [0.312, 1.353, 10.405], [3.558, 1.579, 7.728], [3.666, 2.724, 5.269], [1.536, 2.015, 12.72], [5.199, 9.948, 9.171], [2.386, 10.454, 11.378], [4.324, 0.111, 5.654], [2.386, 6.914, 5.875], [5.187, 4.408, 6.326], [7.48, 7.823, 7.761], [10.002, 7.497, 12.262], [4.714, 9.126, 6.199], [2.556, 3.998, 7.182], [8.616, 8.216, 12.813], [1.379, 5.39, 13.195], [5.877, 3.629, 12.464], [8.669, 1.187, 12.185], [6.7, 4.818, 6.704], [1.29, 4.928, 7.594], [1.395, 4.971, 11.636], [9.027, 9.456, 9.47], [6.469, 5.716, 23.743], [1.219, 8.47, 21.982], [0.537, 2.287, 14.508], [1.211, 5.743, 21.791], [5.318, 6.3, 14.863], [5.053, 4.666, 17.993], [6.472, 4.568, 20.115], [4.723, 8.472, 21.971], [4.722, 0.497, 21.786], [6.47, 0.466, 23.738], [0.518, 8.735, 12.029], [2.967, 5.718, 23.737], [9.972, 9.59, 22.28], [8.217, 1.753, 23.375], [2.781, 1.655, 18.991], [8.218, 7.002, 23.373], [2.986, 8.466, 18.379], [8.065, 7.36, 18.06], [8.356, 2.132, 18.134], [4.719, 1.755, 23.369], [4.718, 3.221, 21.98], [4.768, 0.691, 19.551], [8.273, 9.88, 18.232], [9.969, 8.155, 23.807], [2.741, 8.4, 16.285], [8.25, 0.768, 19.655], [6.467, 8.158, 23.794], [4.761, 5.905, 19.685], [4.719, 7.007, 23.364], [6.431, 1.895, 19.807], [6.467, 2.907, 23.804], [10.209, 1.798, 19.671], [1.215, 3.218, 21.979], [9.966, 5.713, 23.743], [8.225, 8.467, 21.982], [8.516, 0.027, 13.656], [9.964, 4.337, 22.273], [9.966, 2.905, 23.8], [9.996, 4.565, 20.194], [1.63, 6.689, 17.879], [9.777, 8.532, 18.325], [2.966, 4.338, 22.273], [4.587, 9.691, 18.269], [2.972, 8.157, 23.794], [1.286, 5.686, 19.659], [9.972, 0.465, 23.752], [6.648, 3.292, 18.234], [3.003, 7.098, 19.871], [2.966, 2.906, 23.8], [2.972, 9.59, 22.269], [8.224, 0.491, 21.795], [4.72, 5.742, 21.787], [0.96, 4.035, 18.175], [1.217, 1.754, 23.372], [2.973, 0.466, 23.736], [5.276, 1.668, 17.57], [10.208, 8.146, 16.381], [6.448, 9.885, 20.033], [8.159, 6.022, 19.645], [6.469, 4.339, 22.274], [8.215, 3.214, 21.98], [1.216, 7.004, 23.371], [9.925, 9.811, 20.172], [6.422, 9.448, 16.395], [8.216, 5.742, 21.791], [1.189, 0.441, 19.724], [4.566, 0.832, 14.766], [2.985, 9.905, 20.181], [1.214, 0.495, 21.791], [2.796, 6.157, 13.532], [6.476, 9.59, 22.269], [6.482, 8.662, 18.243], [6.843, 8.082, 12.103], [8.317, 4.608, 18.244], [10.213, 0.424, 14.423], [1.584, 2.053, 16.206], [4.749, 0.339, 12.866], [3.468, 4.906, 15.701], [4.768, 7.196, 17.859], [2.715, 3.118, 17.483], [10.067, 7.023, 19.642], [6.372, 7.122, 19.874], [9.235, 3.021, 14.928], [2.987, 4.56, 20.095], [5.864, 0.621, 16.111], [1.321, 7.082, 15.887], [4.587, 4.329, 13.143], [9.726, 3.361, 18.721], [6.78, 3.464, 16.139], [8.974, 2.18, 10.266], [1.103, 4.237, 14.229], [4.891, 5.861, 16.588], [1.179, 9.507, 18.314], [6.534, 9.772, 12.9]]}, "structure_after_r2SCAN": {"cell_angstrom": [10.5, 10.5, 29.0], "elements": "O O Si O O O O Si O O O Si O O O Si O Si Si O O O O O O O Si O Si Si O O O Si O O Si O Si O Si O O O O Si O O Si O Si O O O O Si O O Si O O Si Si O O Si Si O Si Si O O O O Hf O O O O O O O O O Hf Hf O Hf Hf O O Hf O Hf O O O Hf O Hf Hf O O O O O O Hf Hf O O O Hf Hf O O Hf O Hf O O Hf O O O Hf O O O O Hf Hf O Hf O O O Hf O O O O Hf Hf Ga O O O Po O O Po O O O O Ga Po O Ga O Po O Ga O O", "tags": "1000100110000110010010110010011010101111100110011111001110000100111100112212111222122212111221121121212122212211121212112222122111122211211121211111111111111111111111", "positions_angstrom": [[6.868, 9.978, 9.104], [10.329, 9.98, 5.418], [3.38, 1.358, 6.121], [6.757, 5.049, 8.315], [1.126, 9.272, 9.526], [6.169, 8.656, 5.618], [4.841, 9.188, 7.8], [4.359, 7.437, 10.684], [5.808, 2.159, 12.094], [3.032, 5.545, 5.193], [8.821, 7.913, 5.494], [7.364, 7.682, 6.161], [7.902, 3.769, 6.346], [7.288, 7.704, 10.538], [2.827, 2.308, 10.243], [0.332, 0.782, 6.236], [10.494, 8.426, 7.526], [3.988, 2.179, 9.146], [10.331, 9.633, 8.615], [9.469, 2.91, 8.342], [10.137, 6.461, 11.013], [4.723, 3.605, 8.942], [4.738, 6.17, 9.74], [4.923, 0.939, 9.655], [10.488, 4.592, 6.638], [1.016, 7.548, 5.227], [0.33, 5.014, 10.656], [3.54, 8.05, 5.855], [9.413, 3.357, 6.781], [4.867, 6.135, 13.481], [0.587, 6.432, 13.431], [0.295, 0.471, 7.84], [9.747, 3.876, 11.056], [10.304, 8.426, 5.896], [5.161, 7.218, 12.114], [1.853, 0.997, 5.801], [1.784, 8.983, 10.93], [7.859, 1.917, 14.615], [1.869, 1.41, 11.208], [7.646, 3.928, 12.966], [8.299, 3.512, 14.399], [9.912, 2.078, 5.914], [6.963, 6.157, 5.858], [6.472, 4.32, 10.747], [0.879, 4.881, 9.152], [3.625, 4.202, 5.959], [1.872, 6.428, 7.358], [2.765, 7.682, 10.802], [7.668, 8.56, 9.237], [4.835, 8.944, 10.329], [5.647, 4.833, 9.458], [0.438, 1.298, 10.453], [3.558, 1.579, 7.728], [3.666, 2.724, 5.269], [1.889, 2.002, 12.692], [5.28, 9.949, 9.152], [2.522, 10.386, 11.354], [4.324, 0.111, 5.654], [2.386, 6.914, 5.875], [5.187, 4.408, 6.326], [7.48, 7.823, 7.761], [10.24, 7.374, 12.377], [4.714, 9.126, 6.199], [2.556, 3.998, 7.182], [8.863, 8.038, 12.939], [1.858, 5.397, 13.131], [6.236, 3.73, 12.241], [8.819, 1.119, 12.156], [6.7, 4.818, 6.704], [1.29, 4.928, 7.594], [1.605, 4.806, 11.643], [9.078, 9.346, 9.522], [7.752, 6.496, 22.993], [2.502, 9.25, 21.232], [1.013, 2.448, 14.418], [2.494, 6.523, 21.041], [6.429, 6.771, 13.958], [6.133, 5.329, 17.361], [7.747, 5.349, 19.368], [6.006, 9.252, 21.22], [6.005, 1.277, 21.036], [7.753, 1.246, 22.988], [0.706, 8.661, 12.096], [4.25, 6.498, 22.987], [11.255, 10.37, 21.53], [9.501, 2.533, 22.625], [3.987, 2.536, 18.248], [9.501, 7.782, 22.622], [4.268, 9.218, 17.505], [9.376, 8.098, 17.324], [9.553, 2.898, 17.374], [6.002, 2.535, 22.619], [6.001, 4.001, 21.23], [6.043, 1.455, 18.881], [9.499, 10.609, 17.51], [11.252, 8.935, 23.057], [3.95, 9.074, 15.372], [9.527, 1.536, 18.907], [7.75, 8.938, 23.044], [5.987, 6.668, 18.928], [6.002, 7.787, 22.614], [7.739, 2.653, 19.207], [7.75, 3.687, 23.054], [11.441, 2.571, 18.934], [2.498, 3.998, 21.229], [11.249, 6.493, 22.993], [9.508, 9.247, 21.232], [8.792, 0.17, 13.86], [11.247, 5.117, 21.522], [11.249, 3.685, 23.05], [11.279, 5.338, 19.427], [2.854, 7.524, 17.184], [11.072, 9.31, 17.613], [4.249, 5.118, 21.522], [5.873, 10.5, 17.365], [4.256, 8.937, 23.044], [2.554, 6.453, 18.928], [11.256, 1.245, 23.002], [7.832, 4.069, 17.651], [4.344, 7.943, 19.048], [4.25, 3.686, 23.05], [4.255, 10.37, 21.519], [9.508, 1.271, 21.044], [6.003, 6.522, 21.037], [2.209, 4.837, 17.409], [2.5, 2.534, 22.622], [4.257, 1.246, 22.986], [6.466, 2.454, 17.074], [11.443, 8.917, 15.68], [7.643, 10.616, 19.263], [9.464, 6.775, 18.912], [7.752, 5.118, 21.524], [9.499, 3.994, 21.23], [2.499, 7.784, 22.621], [11.211, 10.601, 19.401], [7.722, 10.075, 15.551], [9.5, 6.521, 21.041], [2.472, 1.233, 18.953], [5.098, 1.2, 14.73], [4.312, 10.724, 19.384], [2.498, 1.275, 21.041], [3.189, 6.362, 13.104], [7.759, 10.37, 21.519], [7.782, 9.3, 17.568], [7.033, 7.89, 12.427], [9.558, 5.356, 17.517], [10.499, 0.743, 14.486], [2.175, 2.368, 16.143], [5.044, 0.446, 12.913], [4.521, 5.937, 15.139], [6.147, 7.888, 16.994], [3.609, 3.639, 16.531], [11.337, 7.805, 18.933], [7.653, 7.892, 19.119], [9.897, 3.547, 14.29], [4.243, 5.404, 19.398], [6.608, 1.085, 15.823], [2.467, 7.742, 15.217], [5.082, 4.608, 12.922], [10.962, 4.114, 17.964], [7.674, 4.47, 15.543], [9.095, 2.106, 10.333], [2.032, 4.323, 14.302], [6.188, 6.365, 15.805], [2.497, 10.247, 17.581], [6.698, 9.769, 12.909]]}, "run_times": ["melt and quench of 2 cells with the learned potential PET-MAD, 64 runs (166 atoms): 2,006 to 6,921 s each on 4 vCPUs (AMD EPYC, Intel Xeon).", "r²SCAN relaxation, 128 runs (166 atoms): 451 to 1,874 s each on 16 vCPUs (AMD EPYC, Intel Xeon).", "HSE06 single point, 4 runs (166 atoms): 658 to 1,834 s each on 16 vCPUs (AMD EPYC, Intel Xeon)."]}